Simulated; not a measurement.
{"formula": "BaPt5Ga2", "space_group": "Immm", "property": "relaxed structure and formation energy", "method": {"name": "r²SCAN", "program": "our DFT code", "known_error": "On alloys and other crystals with few anions or none in our tests, it missed measured formation enthalpies by 0.05 eV per atom and volumes by 1.5% on average. Its competing phases and elements may have used any of our builds. Put on one zero, their energies agreed within 0.13 meV per atom in nine of ten, but about one magnetic run in fifty ended in another state."}, "notes": ["A learned potential took the relaxation's first steps, and DFT finished it. No distortion of lower symmetry was looked for, except any that an order of spins or orbitals brings, so the crystal may be unstable against one.", "The values with spin–orbit coupling rest on a further run, with no atom moved. All the others leave it out. In our tests on six compounds, our DFT code and VASP differed by 0.01 eV per atom on average in the coupling's effect on the formation energy.", "The hull is built from a list of measured and predicted phases of these elements, in the same method. Most of those were relaxed by a learned potential and then loosely by DFT, which in a few left the potential's cell as it was.", "In our tests the cohesive energies of 22 transition metals missed by 0.4 eV per atom on average, and a compound carries its elements' errors in proportion.", "The states at the Fermi level are averaged over about 0.1 eV.", "A label such as Pt1 counts that element's sites, in the structure's order.", "The formation energy is relative to bcc Ba, fcc Pt and α-Ga.", "Our list of phases has no other structure of this formula, so none was compared."], "structure": {"cell": {"a": 4.015, "b": 7.209, "c": 10.157}, "sites": [["Ba", "2a", 0, 0, 0], ["Pt", "2d", 0.5, 0, 0.5], ["Pt", "8l", 0, 0.1927, 0.3507], ["Ga", "4j", 0.5, 0, 0.2597]], "relaxed_in": "r²SCAN", "before_relaxation": {"source": "a calculated one from the Alexandria database", "space_group": "Immm", "cell": {"a": 4.039, "b": 7.322, "c": 10.201}, "sites": [["Ba", "2a", 0, 0, 0], ["Pt", "2d", 0.5, 0, 0.5], ["Pt", "8l", 0, 0.1919, 0.3508], ["Ga", "4j", 0.5, 0, 0.2577]]}}, "values": {"formation_energy_eV_per_atom": -0.709, "energy_above_hull_meV_per_atom": 53, "cohesive_energy_eV_per_atom": 5.22, "band_gap_eV": 0.0, "states_at_fermi_level_per_eV_per_atom": 0.3, "unenhanced_sommerfeld_coefficient_mJ_per_K2_per_mol_of_atoms": 0.7, "density_g_per_cm3": 14.14, "volume_Å3_per_atom": 18.38, "magnetic_order": "none", "formation_energy_with_spin_orbit_eV_per_atom": -0.667, "band_gap_with_spin_orbit_eV": 0.0, "states_at_fermi_level_with_spin_orbit_per_eV_per_atom": 0.32, "dimensions_of_bonding": 3, "is_polar": false, "nearest_neighbours_Å": {"Pt–Ga": 2.44, "Ba–Ga": 3.31}, "neighbours": {"Ba": "4 Ga at 3.31 Å, 14 Pt (8 at 3.35, 2 at 3.60 and 4 at 3.82 Å) and 2 Ba at 4.02 Å", "Pt1": "2 Ga at 2.44 Å (180° apart), 8 Pt at 2.87 Å and 2 Ba at 3.60 Å", "Pt2": "3 Ga (1 at 2.48 and 2 at 2.61 Å), 6 Pt at 2.78 to 3.03 Å and 2 Ba at 3.35 Å", "Ga": "7 Pt (1 at 2.44, 2 at 2.48 and 4 at 2.61 Å) and 2 Ba at 3.31 Å"}, "lowest_mixture_of_other_formulas": [{"formula": "Ba3Pt11Ga4", "space_group": "C2/m", "share_of_atoms": 0.75, "formation_energy_eV_per_atom": -0.824, "structure_is_from": "our own calculations"}, {"formula": "Pt2Ga", "space_group": "Pnma", "share_of_atoms": 0.25, "formation_energy_eV_per_atom": -0.576, "structure_is_by_analogy": true}], "energy_above_that_mixture_meV_per_atom": 53}, "notes_on_the_results": {"notes": ["No lower state came from starting with parallel spins.", "Its electrons could fill whole bands, but these overlap the next by at least 1.71 eV."]}, "run_times": {"relaxation_and_ground_state": ["The learned potential PET-MAD, first guess at the structure, which DFT may not use (8 atoms): 12 s on 4 vCPUs (AMD EPYC).", "Our DFT code, r²SCAN single point, 5 runs (8 atoms): from 12 s (288 k-points, light settings) to 17 s (288 k-points, spin-polarised, light settings) on 4 vCPUs (AMD EPYC), summing to 75 s.", "Our DFT code, r²SCAN relaxation (8 atoms, 288 k-points, 5 steps): 11 s on 16 vCPUs (AMD EPYC).", "Our DFT code, r²SCAN single point with band energies (8 atoms, 288 k-points, bands at 244 k-points): 12 s on 16 vCPUs (AMD EPYC).", "Our DFT code, r²SCAN single point with density of states (8 atoms, 135 k-points, 1,080-point k-mesh for the density of states): 28 s on 4 vCPUs (AMD EPYC).", "Our DFT code, r²SCAN+SOC single point with density of states (8 atoms, 135 k-points, 1,080-point k-mesh for the density of states): 28 s on 16 vCPUs (AMD EPYC).", "Together these used 21 vCPU-minutes."]}}